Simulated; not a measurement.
{"formula": "Sr2RhIr3Sn4", "space_group": "P-4m2", "property": "Bader charges", "method": {"name": "r²SCAN, with Bader's analysis of the density", "program": "our DFT code", "known_error": "In our tests on over 100 crystals, our DFT code's and VASP's mean charges of an element differed by 0.01 e in the median, and by about 0.3 e at most, in perchlorates, where our DFT code's match a calculation with all the electrons."}, "notes": ["Sites are numbered by element in the order of the structure's list, and are given only where an element's atoms differ by 0.05 e or more.", "A Bader charge is not an oxidation state: in a salt it's usually smaller, and in an alloy it also counts how the atoms share the space.", "Our own script averages the atoms' charges, and gives any maximum of the density on a bond between two like atoms of a non-metal or metalloid to those atoms.", "Electrons between the atoms, as in an electride, count as an atom's unless the density has a maximum there.", "The values leave out spin–orbit coupling."], "values": {"mean_charges_e": {"Sr": 1.44, "Rh": -0.69, "Ir": -1.36, "Sn": 0.48}, "charges_of_unlike_sites_e": {"Ir1": -1.11, "Ir2": -1.49, "Sn1": 0.55, "Sn2": 0.55, "Sn3": 0.4}, "mean_basin_volumes_Å3": {"Sr": 18.5, "Rh": 22.0, "Ir": 27.2, "Sn": 20.5}}, "structure": {"cell": {"a": 4.528, "c": 10.85}, "sites": [["Sr", "2g", 0, 0.5, 0.2448], ["Rh", "1a", 0, 0, 0], ["Ir", "1b", 0.5, 0.5, 0], ["Ir", "2g", 0, 0.5, 0.6308], ["Sn", "1c", 0.5, 0.5, 0.5], ["Sn", "1d", 0, 0, 0.5], ["Sn", "2g", 0, 0.5, 0.8745]], "relaxed_in": "r²SCAN", "starting_structure": "a calculated one from the Alexandria database"}, "ground_state": {"method": "r²SCAN", "program": "our DFT code", "energy_above_hull_meV_per_atom": 0, "magnetic_order": "none"}, "run_times": {"this_property": ["Our DFT code, r²SCAN single point with Bader charges (10 atoms, 384 k-points): 45 s on 4 vCPUs (AMD EPYC)."]}}